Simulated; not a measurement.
{"formula": "V2Ru3", "space_group": "I4/mmm", "property": "electric field gradients and quadrupole couplings", "method": {"name": "r²SCAN", "program": "dft", "known_error": "In our tests on 74 crystals, 83 quadrupole couplings of various elements lay typically 10% from the measured ones, and within 25% four times in five, though small ones can be far off."}, "notes": ["The gradients are for atoms at rest. Vzz is the tensor's principal value of largest size. A coupling is the size of eQVzz/h, for the isotope's tabulated quadrupole moment Q (Stone, IAEA, INDC(NDS)-0833, 2021). A site's number counts its element's sites in the structure's order."], "caution": "Some of these results are doubtful; see the notes after them.", "values": {"sites": {"V": {"Vzz_1e21_V_per_m2": 1.68, "asymmetry": 0.0, "Vzz_axis": "along c", "isotope": "51V", "quadrupole_coupling_size_MHz": 2.11, "highest_NQR_line_MHz": 0.452}, "Ru1": {"Vzz_1e21_V_per_m2": -0.97, "asymmetry": 0.0, "isotope": "101Ru", "quadrupole_coupling_size_MHz": 10.8, "highest_NQR_line_MHz": 3.24}, "Ru2": {"Vzz_1e21_V_per_m2": -1.64, "asymmetry": 0.0, "isotope": "101Ru", "quadrupole_coupling_size_MHz": 18.2, "highest_NQR_line_MHz": 5.46}}}, "structure": {"cell": {"a": 2.982, "c": 15.264}, "sites": [["V", "4e", 0, 0, 0.3975], ["Ru", "2a", 0, 0, 0], ["Ru", "4e", 0, 0, 0.1862]], "relaxed_in": "r²SCAN", "starting_structure": "a calculated one from the Alexandria database"}, "ground_state": {"method": "r²SCAN", "program": "dft", "energy_above_hull_meV_per_atom": 64, "magnetic_order": "none"}, "notes_on_the_results": {"notes": ["By Löwdin's projections, V's d orbitals hold 3.80 electrons, and dxy + dx²−y² − (dxz + dyz)/2 − dz² is +0.08, with z along the axis of Vzz. These counts move charge from anions to cations, so they compare only between sites with like neighbours, and to about 0.03 electron. A positive imbalance makes Vzz more positive, but uneven p orbitals, which aren't counted, often outweigh it.", "At Ru1 and Ru2, a coarser mesh of k-points may change the gradient by up to a quarter, or by 0.04 × 10²¹ V/m² where it is small."]}, "run_times": {"this_property": ["r²SCAN single point with electric field gradients, 2 runs (5 atoms): 14 s (2,700 k-points) and 31 s (6,561 k-points) on 4 vCPUs (AMD EPYC).", "r²SCAN single point (5 atoms, 1,600 k-points): 13 s on 4 vCPUs (AMD EPYC).", "Together these used 3.9 vCPU-minutes."]}}